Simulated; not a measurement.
{"step": "CHNH* → CNH* + H*", "face": "ε-TaN(10-11)", "about": "Part of a network of reactions for the thermal atomic layer deposition of TaN on itself. The slab was cut from the crystal at rev-vdW-DF2's lattice (a = 5.210, c = 2.913 Å), and is 9.2 Å thick, with its lowest 58% of atoms held and N outermost. In rev-vdW-DF2 it had the lowest surface energy of 12 endings with the film's own formula, of 4 low-index faces that aren't polar, each in its smallest cell. In rev-vdW-DF2's tests of this slab with Cl, CO and an adatom, a finer k-mesh than the energies' moved an energy of adsorption by up to 0.02 eV (0.7%), a wider cell (where the site was the same) by 0.006 eV (0.3%), and more held layers by 0.03 eV (1.1%), where the percentages are of those energies' mean size. Vibrations are taken on a rigid slab, so by the reduced mass the stretch of a bond to one of its N, other than H's, can be a quarter or more too low. The film is taken to be this form of the crystal, though it may grow in another, or be amorphous.", "method": "Plane-wave PAW DFT in our DFT code. rev-vdW-DF2 made the structures and vibrations, from starts that learned potentials proposed, and r²SCAN+rVV10, optB88-vdW and RPBE are single points on those structures. optB88-vdW is close kin to rev-vdW-DF2, so their agreement shows little, and RPBE has no dispersion, so it binds large fragments too weakly. A star marks what is adsorbed. Each fragment is alone in its cell on a clean face, where a film that grows is crowded and rough. Energies are electronic, with no zero-point energy unless they say so. The slab is Ta48N48, with its lowest 56 atoms held, in a cell of 1.12 nm² by 25 Å, with a dipole correction. Its k-mesh is 2×2 shifted for structures and 3×3 shifted for energies, which are extrapolated from a Gaussian smearing of 0.2 eV. Each energy had a search for lower electronic states. rev-vdW-DF2's also tested for a magnet, and the other methods have spin only where it found one. Wavenumbers are with the slab held still, so by the reduced mass the stretch of a bond to one of its atoms is too low, by up to about half where that atom is much the lighter. Reactants and products are each at their lowest found, and apart, from runs that aren't among those timed here. Atoms count as bonded within 1.22 times the sum of their covalent radii plus 0.1 Å, and hollows of different stacking aren't told apart.", "search": "The learned potential PET-MAD began 18 scans and 40 guesses with the bonds half made, and refined the lowest, which it also tried at 24 other places. Another learned potential climbed from 32 copies of the lowest tops. DFT tried 4 of the lowest paths, and a lower one may exist. Moves between sites and conformers are taken to be faster than the step. One calculator jumped between all these structures, which is the likely cause of any warning on its trajectory's energy.", "known_errors": ["Against 15 barriers of small molecules on Ru, Rh, Ir and NiAl, derived from measurements (three are those of functionals that match molecular beams, one of them RPBE), the mean absolute error was 0.41 eV (46% of the mean size) in rev-vdW-DF2, 0.50 (55%) in r²SCAN+rVV10, 0.35 (39%) in optB88-vdW and 0.16 (18%) in RPBE. On average rev-vdW-DF2 put the 7 from the gas 0.56 eV (77%) too low, the 5 splittings on the surface 0.29 eV (31%) too low and the 3 recombinations 0.28 eV (22%) too high. In rev-vdW-DF2, 29 differences between them of over 0.2 eV (0.87 on average) were 58% off, and 86% had the right sign. So rev-vdW-DF2 missed our pass mark (0.2 eV and 25%, with differences under 50% off and 85% right in sign). RPBE met it. Trends between faces are barely tested. No measured case had a halogen, a precursor or a large ligand, or was on Mo or a silicide.", "A random 162 steps were searched again on PET-MAD alone, about three times as hard and from another seed. In rev-vdW-DF2 its top was over 0.1 eV lower (about 14% of a typical barrier) in 24, and that much higher in 11. Only 10 of the lower ones were converged saddles that lead to the products, and those were at most 0.5 eV lower.", "As a test of the program alone, VASP made r²SCAN+rVV10 single points on the same structures for 1099 steps of smaller fragments without spin. Its barriers differed from our DFT code's by a mean 0.004 eV (0.6% of their mean size), and by at most 0.03."], "outcome": "The top is a saddle that was converged on DFT's forces, with a negative curvature along its mode. DFT relaxations from its two sides gave the structures before and after it. Those could stop at 0.05 eV/Å, so either may be a shelf and no true minimum.", "top_above_the_reactants_eV": {"rev-vdW-DF2": 1.56, "r²SCAN+rVV10": 1.72, "optB88-vdW": 1.58, "RPBE": 1.66, "range": "0.16 eV, 10% of their mean size (0.16 eV without RPBE)"}, "reaction_energy_eV": {"rev-vdW-DF2": 0.21, "r²SCAN+rVV10": 0.26, "optB88-vdW": 0.23, "RPBE": 0.33, "range": "0.12 eV, 47% of their mean size (0.05 eV without RPBE)", "signs": "agree"}, "rates": {"about": "By transition-state theory, at kT/h over the highest in free energy of the top and the two sides, with no tunnelling, diffusion or count of equivalent paths. Where two fragments meet, a constant is per site, and is to be multiplied by both coverages. The adsorbate's atoms vibrate harmonically on a rigid slab, with imaginary modes and those under 50 cm⁻¹ raised to that, which understates the entropy of what is loosely bound.", "°C": [200, 300, 400], "forward": {"rev-vdW-DF2_zero_point_change_to_the_top_eV": -0.19, "rev-vdW-DF2_prefactor_over_the_top_at_300_°C_per_s": "1.6e+13", "log10_rate_constant_per_s": {"rev-vdW-DF2": [-1.5, 1.1, 3.0], "r²SCAN+rVV10": [-3.3, -0.3, 1.8], "optB88-vdW": [-1.7, 1.0, 2.9], "RPBE": [-2.6, 0.3, 2.3], "range": [1.8, 1.4, 1.2], "range_without_RPBE": [1.8, 1.4, 1.2]}}, "backward": {"rev-vdW-DF2_zero_point_change_to_the_top_eV": -0.09, "rev-vdW-DF2_prefactor_over_the_top_at_300_°C_per_s": "1.8e+13", "log10_rate_constant_per_s": {"rev-vdW-DF2": [-0.3, 2.1, 3.8], "r²SCAN+rVV10": [-1.5, 1.1, 3.0], "optB88-vdW": [-0.3, 2.2, 3.9], "RPBE": [-0.1, 2.3, 4.0], "range": [1.4, 1.2, 1.0], "range_without_RPBE": [1.2, 1.1, 0.9]}}}, "in_rev-vdW-DF2": {"apart": {"CHNH*": "C to 3 Ta; N to 2 Ta", "CNH*": "C to 3 Ta; N to 2 Ta", "H*": "H to 2 Ta"}, "along_the_path": {"before": {"eV_against_the_top_on_the_structures_mesh": -1.38, "parting_C1–H2_Å": 1.11, "bonded": "C to 3 Ta; N to 2 Ta"}, "top": {"eV_against_the_top_on_the_structures_mesh": 0.0, "parting_C1–H2_Å": 1.85, "bonded": "C to 3 Ta; H to 1 Ta; N to 2 Ta"}, "after": {"eV_against_the_top_on_the_structures_mesh": -1.07, "parting_C1–H2_Å": 4.3, "bonded": "C to 3 Ta; H to 2 Ta; N to 2 Ta"}}, "at_the_top": {"bonds_to_the_slab_Å": {"C1–Ta(s)": [2.11, 2.47, 2.69], "H2–Ta(s)": [1.88], "N3–Ta(s)": [2.19, 2.22]}, "own_bonds_Å": {"C1–N3": 1.39, "N3–H4": 1.03}, "bader_charge_e": -1.42, "bader_charges_e": {"C1": -0.25, "H2": -0.29, "N3": -1.29, "H4": 0.41}, "work_function_eV": {"clean": 4.28, "with_it": 4.36}, "d_band_centre_of_the_bonded_atoms_when_clean_eV": 0.9, "largest_move_of_a_slab_atom_Å": 0.11, "wavenumbers_cm-1": "948i 222 291 370 439 524 548 729 1056 1156 1422 3350", "structure_Å": "C1 0.00 0.00 0.48; H2 0.02 -1.71 1.19; N3 1.03 0.90 0.68; H4 1.72 0.76 1.43; Ta(s) 1.78 0.04 -1.22; Ta(s) -1.65 0.04 -0.83; Ta(s) 0.53 -2.46 -0.46; Ta(s) 0.49 2.66 -0.52"}}, "run_times": ["a search for a fragment's poses with the learned potential PET-MAD (100 atoms): 172 s on 16 vCPUs (AMD EPYC).", "a search for a step's saddles with the learned potential PET-MAD (100 atoms): 468 s on 16 vCPUs (AMD EPYC).", "rev-vdW-DF2 search for a saddle and its ends in our DFT code, with the learned potential PET-MAD choosing the steps, 2 runs (100 atoms): 993 to 1,733 s each on 16 vCPUs (AMD EPYC, Intel Xeon).", "rev-vdW-DF2 relaxation of a slab in our DFT code (96 atoms): 72 s on 16 vCPUs (AMD EPYC).", "rev-vdW-DF2 single point on a slab in our DFT code, with a search for lower electronic states, 3 runs (96 to 100 atoms): 51 to 1,028 s each on 16 vCPUs (AMD EPYC, Intel Xeon).", "r²SCAN+rVV10 single point on a slab in our DFT code, with a search for lower electronic states, 2 runs (96 to 100 atoms): 514 to 674 s each on 16 vCPUs (Intel Xeon).", "optB88-vdW single point on a slab in our DFT code, with a search for lower electronic states, 2 runs (96 to 100 atoms): 78 to 166 s each on 16 vCPUs (AMD EPYC, Intel Xeon).", "RPBE single point on a slab in our DFT code, with a search for lower electronic states, 2 runs (96 to 100 atoms): 98 to 153 s each on 16 vCPUs (AMD EPYC, Intel Xeon).", "searches for saddles and their ends with a learned potential, and not DFT (100 atoms): 22 s on one shared H100.", "rev-vdW-DF2 force constants of an adsorbate by finite differences in our DFT code (100 atoms): 1,813 s on 16 vCPUs (Intel Xeon)."]}